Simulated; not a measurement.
{"formula": "Hf3TiZn2", "space_group": "P4mm", "property": "plasma frequency and Fermi velocity", "method": {"name": "r²SCAN", "program": "The DFT code and BoltzTraP2 26.3.1", "known_error": "In our tests on 28 metals, its plasma frequencies missed the measured ones by 13% in the median and were mostly too high, most of all in the magnets Fe and FeSn, at 1.7 and 2.6 times the measured."}, "notes": ["BoltzTraP2 interpolated the bands from 180 irreducible k-points. The sums over the Fermi surface are at 300 K, without spin–orbit coupling. The plasma frequency is Drude's, unscreened. All electrons are taken to have one mean free path λ, which isn't calculated. Correlations that make electrons heavier are left out."], "values": {"plasma_frequency_eV": 3.89, "rms_fermi_velocity_1e5_m_per_s": 3.76, "resistivity_times_mean_free_path_1e-16_ohm_m2": 13.2, "lowest_plasma_frequency_eV": 2.79, "highest_plasma_frequency_eV": 4.34, "resistivity_times_mean_free_path_along_best_axis_1e-16_ohm_m2": 10.8, "resistivity_times_mean_free_path_along_worst_axis_1e-16_ohm_m2": 23.9}, "structure": {"cell": {"a": 3.194, "c": 10.979}, "sites": [["Hf", "1a", 0, 0, 0], ["Hf", "1a", 0, 0, 0.3287], ["Hf", "1b", 0.5, 0.5, 0.5182], ["Ti", "1b", 0.5, 0.5, 0.8275], ["Zn", "1a", 0, 0, 0.6863], ["Zn", "1b", 0.5, 0.5, 0.1633]], "relaxed_in": "r²SCAN", "starting_structure": "a calculated one from the Open Quantum Materials Database"}, "ground_state": {"method": "r²SCAN", "program": "dft", "energy_above_hull_meV_per_atom": 10, "magnetic_order": "none"}, "notes_on_the_results": {"notes": ["The plasma frequency is 4.34 eV in the ab plane and 2.79 along c, with a root mean square of 3.89. On their own k-mesh, these sums have 0.77 states per eV and atom at the Fermi level.", "The resistivity times λ is 10.8 × 10⁻¹⁶ Ω m² in the ab plane and 23.9 along c, with a harmonic mean of 13.2."]}, "run_times": {"this_property": ["r²SCAN single point with band energies, 2 runs (6 atoms, 392 k-points): 20 s (bands at 72 k-points) and 31 s (bands at 180 k-points) on 4 vCPUs (AMD EPYC).", "r²SCAN single point with band energies (6 atoms, 392 k-points, bands at 320 k-points): 13 s on 16 vCPUs (AMD EPYC).", "BoltzTraP2, band interpolation and Boltzmann transport, 2 runs (6 atoms, 4 bands): 3 s (72 irreducible k-points) and 4 s (180 irreducible k-points) on 4 vCPUs (AMD EPYC).", "Together these used 7.3 vCPU-minutes."]}}